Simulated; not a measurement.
{"series": "Ru(dmbd)* → Ru(CH3C(CH2)C(CH2)CH2)* + H* (dmbd is 2,3-dimethylbutadiene, C6H10), on the clean faces of conductors", "what_changes": "the face", "about": "These values are gathered from the members' own records, and the series may have further members that aren't given here. A pair of members is compared in the methods that have both. The methods disagree on it if two put it in opposite orders, each by more than any stated margin, and it's otherwise too close to tell if one is within that margin. Signs are counted likewise. A percentage is null where the mean size is within the margin. Agreement between methods doesn't show that they're right.", "quantities": [{"quantity": "the reaction's energy, in eV", "methods_and_checks": ["Plane-wave PAW DFT. rev-vdW-DF2 made the structures and vibrations, from starts that learned potentials proposed, and r²SCAN+rVV10, optB88-vdW and RPBE are single points on those structures. optB88-vdW is close kin to rev-vdW-DF2, so their agreement shows little, and RPBE has no dispersion, so it binds large fragments too weakly. A star marks what is adsorbed. Each fragment is alone in its cell on a clean face, where a film that grows is crowded and rough. Energies are electronic, with no zero-point energy unless they say so. Against 9 binding energies of H, O and small molecules on Ru, Rh and Ir, derived from measurements, the mean absolute error was 0.33 eV (29% of the mean size) in rev-vdW-DF2, 0.49 (43%) in r²SCAN+rVV10, 0.33 (29%) in optB88-vdW and 0.29 (25%) in RPBE. In rev-vdW-DF2, all of them were too strong. RPBE's error is mostly that of NH₃ and two alkanes, which it binds too weakly or not at all. In rev-vdW-DF2, 7 differences between them of over 0.2 eV (0.61 on average) were 25% off, and 100% had the right sign. So rev-vdW-DF2 missed our pass mark (0.2 eV and 25%, with differences under 50% off and 85% right in sign). Trends between faces are barely tested. No measured case had a halogen, a precursor or a large ligand, or was on Mo or a compound. In all 26 whole reactions that were checked against tabulated enthalpies (of metal halides, carbonyls and RuO₄), all four methods put the way from the gaseous precursor to the film too far uphill, by a mean 1.6 to 1.9 eV a molecule (47% to 57% of the mean size). Their spread doesn't show this error, and how it's shared among the steps is unknown."], "members": [{"member": "CsCl-type RuSi(110)", "rev-vdW-DF2": 0.38, "r²SCAN+rVV10": 0.43, "optB88-vdW": 0.5, "RPBE": 0.77}, {"member": "Ru(10-15)", "rev-vdW-DF2": -0.6, "r²SCAN+rVV10": -0.65, "optB88-vdW": -0.56, "RPBE": -0.5}, {"member": "RuAl(100)", "rev-vdW-DF2": 0.44, "r²SCAN+rVV10": 0.75, "optB88-vdW": 0.27, "RPBE": 0.51}], "agreement": {"margin": 0.05, "all methods but RPBE": {"on_each_member's_sign": {"agree": 3, "disagree": 0}, "on_each_pair's_order": {"agree": 2, "disagree": 1}}, "all methods": {"on_each_member's_sign": {"agree": 3, "disagree": 0}, "on_each_pair's_order": {"agree": 2, "disagree": 1}}, "r²SCAN+rVV10 against rev-vdW-DF2": {"on_each_member's_sign": {"agree": 3, "disagree": 0}, "on_each_pair's_order": {"agree": 3, "disagree": 0}, "mean_difference": 0.103, "mean_absolute_difference_as_percent_of_the_mean_size": 28.9, "mean_absolute_difference_in_changes_between_members_as_percent_of_their_mean_size": 34.6}, "optB88-vdW against rev-vdW-DF2": {"on_each_member's_sign": {"agree": 3, "disagree": 0}, "on_each_pair's_order": {"agree": 2, "disagree": 1}, "mean_difference": -0.00333, "mean_absolute_difference_as_percent_of_the_mean_size": 23.2, "mean_absolute_difference_in_changes_between_members_as_percent_of_their_mean_size": 27.9}, "RPBE against rev-vdW-DF2": {"on_each_member's_sign": {"agree": 3, "disagree": 0}, "on_each_pair's_order": {"agree": 2, "disagree": 1}, "mean_difference": 0.187, "mean_absolute_difference_as_percent_of_the_mean_size": 39.4, "mean_absolute_difference_in_changes_between_members_as_percent_of_their_mean_size": 30.8}}}, {"quantity": "the barrier, as the rise from the reactants to the highest of them, the top and the products, in eV", "methods_and_checks": ["Plane-wave PAW DFT. rev-vdW-DF2 made the structures and vibrations, from starts that learned potentials proposed, and r²SCAN+rVV10, optB88-vdW and RPBE are single points on those structures. optB88-vdW is close kin to rev-vdW-DF2, so their agreement shows little, and RPBE has no dispersion, so it binds large fragments too weakly. A star marks what is adsorbed. Each fragment is alone in its cell on a clean face, where a film that grows is crowded and rough. Energies are electronic, with no zero-point energy unless they say so. Against 15 barriers of small molecules on Ru, Rh, Ir and NiAl, derived from measurements (three are those of functionals that match molecular beams, one of them RPBE), the mean absolute error was 0.41 eV (46% of the mean size) in rev-vdW-DF2, 0.50 (55%) in r²SCAN+rVV10, 0.35 (39%) in optB88-vdW and 0.16 (18%) in RPBE. On average rev-vdW-DF2 put the 7 from the gas 0.56 eV (77%) too low, the 5 splittings on the surface 0.29 eV (31%) too low and the 3 recombinations 0.28 eV (22%) too high. In rev-vdW-DF2, 29 differences between them of over 0.2 eV (0.87 on average) were 58% off, and 86% had the right sign. So rev-vdW-DF2 missed our pass mark (0.2 eV and 25%, with differences under 50% off and 85% right in sign). RPBE met it. Trends between faces are barely tested. No measured case had a halogen, a precursor or a large ligand, or was on Mo or a silicide. In all 26 whole reactions that were checked against tabulated enthalpies (of metal halides, carbonyls and RuO₄), all four methods put the way from the gaseous precursor to the film too far uphill, by a mean 1.6 to 1.9 eV a molecule (47% to 57% of the mean size). Their spread doesn't show this error, and how it's shared among the steps is unknown."], "members": [{"member": "CsCl-type RuSi(110)", "rev-vdW-DF2": 1.02, "r²SCAN+rVV10": 1.06, "optB88-vdW": 1.15, "RPBE": 1.05}, {"member": "Ru(10-15)", "rev-vdW-DF2": 0.38, "r²SCAN+rVV10": 0.41, "optB88-vdW": 0.49, "RPBE": 0.44}, {"member": "RuAl(100)", "rev-vdW-DF2": 0.88, "r²SCAN+rVV10": 0.89, "optB88-vdW": 0.98, "RPBE": 0.97}], "agreement": {"margin": 0.05, "all methods but RPBE": {"on_each_member's_sign": {"agree": 3, "disagree": 0}, "on_each_pair's_order": {"agree": 3, "disagree": 0}}, "all methods": {"on_each_member's_sign": {"agree": 3, "disagree": 0}, "on_each_pair's_order": {"agree": 3, "disagree": 0}}, "r²SCAN+rVV10 against rev-vdW-DF2": {"on_each_member's_sign": {"agree": 3, "disagree": 0}, "on_each_pair's_order": {"agree": 3, "disagree": 0}, "mean_difference": 0.0267, "mean_absolute_difference_as_percent_of_the_mean_size": 3.5, "mean_absolute_difference_in_changes_between_members_as_percent_of_their_mean_size": 4.7}, "optB88-vdW against rev-vdW-DF2": {"on_each_member's_sign": {"agree": 3, "disagree": 0}, "on_each_pair's_order": {"agree": 3, "disagree": 0}, "mean_difference": 0.113, "mean_absolute_difference_as_percent_of_the_mean_size": 14.9, "mean_absolute_difference_in_changes_between_members_as_percent_of_their_mean_size": 4.7}, "RPBE against rev-vdW-DF2": {"on_each_member's_sign": {"agree": 3, "disagree": 0}, "on_each_pair's_order": {"agree": 3, "disagree": 0}, "mean_difference": 0.06, "mean_absolute_difference_as_percent_of_the_mean_size": 7.9, "mean_absolute_difference_in_changes_between_members_as_percent_of_their_mean_size": 9.4}}}]}